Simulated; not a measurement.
{"material": "Au₈Al₃ with Zn on 16 of 32 Au sites", "family": "alloyed compounds of solder joints and wire bonds", "design": {"compound": "Au8Al3", "pad_additive": "Zn", "pad_percent": 50, "solder_additive": "none", "solder_percent": 50}, "formula": "Au4Zn4Al3", "started_from": "a structure of the plain compound from a list of calculated crystals, which a learned potential may have relaxed", "space_group_of_that_start": "R-3c", "method": "r²SCAN, at 0 K, with the cell and atoms relaxed and without spin–orbit coupling", "check_against_measurements": {"summary": "For plain compounds the change of volume passed its check against diffraction, where differences between two missed by 1.6 percentage points (root mean square, 106 crystals), or 2.1 for those of Fe and Co (19). So did an additive's effect on it in alloys without Fe or Co, missing by 0.8 in 10 series. The heat was compared with calorimetry on 52 crystals, and on 11 additions, whose effects it missed by 3.7 kJ for each mole of atoms, against a bar of 2.5, and the energy above rivals is unchecked.", "properties": {"change of volume": {"bar": "missed, with an error in an additive's effect of 1.01 percentage points in alloys with Fe or Co, the only ones that missed, against a bar of 1 and 1.7 for predicting no change", "least_change_taken_as_resolved": "2.2 percentage points"}, "heat of reaction": {"bar": "missed, with an error in a change of 11 kJ for each mole of atoms, against a bar of 8 and 27 for predicting no change", "least_change_taken_as_resolved": "11.1 kJ/mol of atoms"}}}, "warnings": "The compound is in the lowest of the ordered structures that were tried, which isn't always the one that is known, and it may form only when hot or under pressure. Most measured compounds of Cu, Ni, Fe and Co give out more heat than is calculated, so a positive heat needn't mean that one doesn't form. The rivals are the elements and a list of binary compounds, calculated in the same way, with no solid solutions or ternary compounds. Phonons aren't tested.", "volume_change_on_forming_from_the_solid_elements_percent": 4.59, "heat_of_formation_kJ_per_mole_of_atoms": -21.78, "energy_above_its_rivals_kJ_per_mole_of_atoms": 8.8, "rivals_lowest_mixture_by_shares_of_the_atoms": {"AuAl2": 0.409, "AuZn": 0.318, "AuZn3": 0.273}, "largest_move_of_an_atom_on_relaxing_angstrom": 1.65, "largest_strain_of_the_cells_shape_percent": 17.4, "passes_the_test_of_stability": false, "test_of_stability": "On relaxing, no atom moves by over 0.6 Å and the cell's shape strains by at most 12%. The crystal also lies at most 5 kJ for each mole of atoms above its rivals, or, if the compound without additives already lies above its own rivals, at most 5 kJ more than that.", "volume_cubic_angstrom_per_atom": 16.697, "density_g_per_cm3": 10.219, "structure_before_relaxing": {"cell_angstrom": [[7.7577, 0.0, 0.0], [3.8788, 6.7184, 0.0], [3.8788, 2.2395, 14.1414]], "symbols": ["Al", "Al", "Al", "Al", "Al", "Al", "Al", "Al", "Al", "Al", "Al", "Al", "Au", "Zn", "Au", "Zn", "Au", "Au", "Au", "Au", "Au", "Au", "Au", "Au", "Zn", "Zn", "Au", "Au", "Zn", "Au", "Zn", "Au", "Zn", "Zn", "Zn", "Au", "Zn", "Zn", "Zn", "Zn", "Zn", "Au", "Zn", "Zn"], "fractional_positions": [[0.5, 0.5, 0.5], [-0.0, -0.0, 0.0], [0.65627, 0.65627, 0.0312], [0.84373, 0.84373, 0.4688], [0.34373, 0.34373, 0.9688], [0.15627, 0.15627, 0.5312], [0.25, 0.93373, 0.25], [0.93373, 0.56627, 0.25], [0.56627, 0.25, 0.25], [0.75, 0.06627, 0.75], [0.06627, 0.43373, 0.75], [0.43373, 0.75, 0.75], [0.71751, 0.71751, 0.84747], [0.78249, 0.78249, 0.65253], [0.28249, 0.28249, 0.15253], [0.21751, 0.21751, 0.34747], [0.43714, 0.43714, 0.68857], [0.06286, 0.06286, 0.81143], [0.56286, 0.56286, 0.31143], [0.93714, 0.93714, 0.18857], [0.50379, 0.79609, 0.55118], [0.79609, 0.14893, 0.55118], [0.14893, 0.5038, 0.55118], [0.99621, 0.35107, 0.94882], [0.35107, 0.70391, 0.94882], [0.70391, 0.9962, 0.94882], [0.4962, 0.20391, 0.44882], [0.20391, 0.85107, 0.44882], [0.85107, 0.4962, 0.44882], [0.00379, 0.64893, 0.05118], [0.64893, 0.29609, 0.05118], [0.29609, 0.00379, 0.05118], [0.85277, 0.37499, 0.65713], [0.37499, 0.1151, 0.65713], [0.1151, 0.85277, 0.65713], [0.64723, 0.3849, 0.84287], [0.3849, 0.12501, 0.84287], [0.12501, 0.64723, 0.84287], [0.14723, 0.62501, 0.34287], [0.62501, 0.8849, 0.34287], [0.8849, 0.14723, 0.34287], [0.35277, 0.6151, 0.15713], [0.6151, 0.87499, 0.15713], [0.87499, 0.35277, 0.15713]]}, "structure_after_relaxing": {"cell_angstrom": [[7.5879, 0.1848, 0.7659], [3.9416, 6.5254, 0.9781], [5.1132, 3.4669, 15.8765]], "symbols": ["Al", "Al", "Al", "Al", "Al", "Al", "Al", "Al", "Al", "Al", "Al", "Al", "Au", "Zn", "Au", "Zn", "Au", "Au", "Au", "Au", "Au", "Au", "Au", "Au", "Zn", "Zn", "Au", "Au", "Zn", "Au", "Zn", "Au", "Zn", "Zn", "Zn", "Au", "Zn", "Zn", "Zn", "Zn", "Zn", "Au", "Zn", "Zn"], "fractional_positions": [[0.48986, 0.60309, 0.52226], [0.02179, -0.05781, 0.06007], [0.68554, 0.58992, 0.04394], [0.86178, 0.77291, 0.46437], [0.30712, 0.3004, 0.99269], [0.15369, 0.25189, 0.53789], [0.26606, 0.91121, 0.23832], [0.97617, 0.53762, 0.24186], [0.57336, 0.24781, 0.2359], [0.72834, 0.09306, 0.76156], [0.01507, 0.45693, 0.76266], [0.40151, 0.78422, 0.75435], [0.68985, 0.7397, 0.83835], [0.75581, 0.85842, 0.6558], [0.31091, 0.26118, 0.15789], [0.22653, 0.17752, 0.34706], [0.38598, 0.47206, 0.71607], [0.03078, 0.06448, 0.80884], [0.60841, 0.54024, 0.28438], [0.9236, 0.91707, 0.22803], [0.49365, 0.85636, 0.58743], [0.7974, 0.22532, 0.58706], [0.11656, 0.54972, 0.58751], [0.98353, 0.33022, 0.9537], [0.30562, 0.70806, 0.93316], [0.7276, 0.97581, 0.9512], [0.52055, 0.14478, 0.40782], [0.22081, 0.80546, 0.41037], [0.89026, 0.46101, 0.42206], [-0.01109, 0.63376, 0.05079], [0.64009, 0.27587, 0.0247], [0.38076, -0.05839, -0.01656], [0.79317, 0.45762, 0.66721], [0.49521, 0.2208, 0.5573], [0.12823, 0.85874, 0.61351], [0.60537, 0.39001, 0.85498], [0.3367, 0.11273, 0.81859], [0.07366, 0.66607, 0.84621], [0.2083, 0.54348, 0.34932], [0.59998, 0.82186, 0.35019], [0.85571, 0.17533, 0.3977], [0.33676, 0.63357, 0.15998], [0.66023, 0.89528, 0.15603], [0.92879, 0.29455, 0.17745]]}, "additives_sites": "One ordered arrangement, the lowest that the learned potential PET-MAD found on relaxing candidates. It also gave the starting volume.", "unused_percentage": "Where the design's additive is \"none\", nothing is added, and the percentage beside it has no effect.", "run_times": ["search of arrangements with the learned potential PET-MAD (44 atoms): 1,534 s on 16 vCPUs (Intel Xeon).", "r²SCAN relaxation of the cell (44 atoms): 4,802 s on 16 vCPUs (Intel Xeon).", "r²SCAN relaxation of the cell (44 atoms): 4,888 s on 60 vCPUs (AMD EPYC).", "r²SCAN bands in the DFT code (44 atoms): 213 s on 60 vCPUs (Intel Xeon)."]}